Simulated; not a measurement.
{"formula": "SrAcAgTe3", "space_group": "P2_1/m", "property": "relaxed structure and formation energy", "method": {"name": "r²SCAN+rVV10", "program": "dft", "known_error": "On compounds with a large volume per atom in our tests, it missed measured formation enthalpies by 0.06 eV per atom and volumes by 1.7% on average."}, "notes": ["A learned potential took the relaxation's first steps, and DFT finished it. No distortion of lower symmetry was looked for, except any that an order of spins or orbitals brings, so the crystal may be unstable against one.", "The values with spin–orbit coupling rest on a further run, with no atom moved. All the others leave it out.", "The hull is built from a list of measured and predicted phases of these elements, in the same method. Most of those were relaxed by a learned potential and then loosely by DFT, which in a few left the potential's cell as it was.", "In our tests the cohesive energies of 22 transition metals missed by 0.4 eV per atom on average, and a compound carries its elements' errors in proportion.", "A label such as Te1 counts that element's sites, in the structure's order.", "Our list of phases has no other structure of this formula, so none was compared.", "Actinium has no stable isotope, so this crystal is radioactive.", "r²SCAN+rVV10 puts Cu's and Ag's filled d levels too high, so such a compound's gap is typically 0.6 to 1.1 eV too narrow, and can close."], "values": {"formation_energy_eV_per_atom": -1.47, "energy_above_hull_meV_per_atom": 53, "cohesive_energy_eV_per_atom": 4.21, "band_gap_eV": 1.15, "gap_is_direct": true, "least_direct_gap_eV": 1.15, "density_g_per_cm3": 6.29, "volume_Å3_per_atom": 35.44, "magnetic_order": "none", "formation_energy_with_spin_orbit_eV_per_atom": -1.463, "band_gap_with_spin_orbit_eV": 1.06, "least_direct_gap_with_spin_orbit_eV": 1.08, "dimensions_of_bonding": 3, "is_polar": false, "nearest_neighbours_Å": {"Ag–Te": 2.9, "Ac–Te": 3.25, "Sr–Te": 3.39}, "neighbours": {"Ag": "4 Te at 2.90 Å, 2 Ag at 2.97 Å and 1 Sr at 3.72 Å [AgTe₄ tetrahedron, angles 93 to 119°]", "Sr": "7 Te at 3.39 to 3.66 Å and 1 Ag at 3.72 Å", "Ac": "6 Te at 3.25 to 3.36 Å [AcTe₆ octahedron, angles 86 to 94°]", "Te1": "1 Ag at 2.90 Å, 2 Ac at 3.30 Å and 3 Sr (2 at 3.40 and 1 at 3.66 Å)", "Te2": "3 Ac (2 at 3.31 and 1 at 3.36 Å) and 2 Sr at 3.39 Å", "Te3": "3 Ag at 2.90 Å, 1 Ac at 3.25 Å and 2 Sr at 3.43 Å"}, "shortest_distances_of_other_pairs_Å": {"Ag–Ac": 3.82}, "lowest_mixture_of_other_formulas": [{"formula": "AcTe2", "space_group": "P4bm", "share_of_atoms": 0.5, "formation_energy_eV_per_atom": -1.687, "structure_is_by_analogy": true}, {"formula": "SrTe", "space_group": "Fm-3m", "share_of_atoms": 0.333, "formation_energy_eV_per_atom": -2.04, "structure_is_from": "the Materials Project"}, {"formula": "Ag", "share_of_atoms": 0.167}], "energy_above_that_mixture_meV_per_atom": 53}, "structure": {"cell": {"a": 9.483, "b": 4.556, "c": 10.053, "beta": 101.69}, "sites": [["Ag", "2e", 0.0795, 0.25, 0.0747], ["Sr", "2e", 0.1796, 0.25, 0.7354], ["Ac", "2e", 0.6738, 0.25, 0.6749], ["Te", "2e", 0.0867, 0.25, 0.3641], ["Te", "2e", 0.5807, 0.25, 0.3341], ["Te", "2e", 0.7671, 0.25, 0.0045]], "relaxed_in": "r²SCAN+rVV10", "before_relaxation": {"source": "a calculated one from the Alexandria database", "space_group": "P2_1/m", "cell": {"a": 9.539, "b": 4.59, "c": 10.155, "beta": 101.5}, "sites": [["Ag", "2e", 0.0815, 0.25, 0.0774], ["Sr", "2e", 0.1791, 0.25, 0.7369], ["Ac", "2e", 0.6736, 0.25, 0.6752], ["Te", "2e", 0.0876, 0.25, 0.3646], ["Te", "2e", 0.5809, 0.25, 0.3361], ["Te", "2e", 0.7671, 0.25, 0.0037]]}}, "notes_on_the_results": {"notes": ["Through its 4 Te, Ag shares edges with 2 Ag, 3 Sr and 2 Ac, and corners with 2 Ag (Ag–Te–Ag 104°), 3 Sr and 1 Ac. Through its 7 Te, Sr shares faces with 2 Sr, edges with 3 Ag, 2 Sr and 4 Ac, and corners with 3 Ag and 6 Ac. Through its 6 Te, Ac shares edges with 2 Ag, 4 Sr and 4 Ac, and corners with 1 Ag and 6 Sr.", "The formation energy is relative to fcc Ag, fcc Sr (ferromagnetic in r²SCAN+rVV10, unlike the real metal; the moments lower that metal by about 8 meV per Sr atom), fcc Ac and trigonal Te.", "No moments survive from a start with parallel spins.", "The band gap is direct, at the zone-boundary point k = (0, 0, 0.5). Here k is in the reciprocal axes of the conventional cell."]}, "run_times": {"relaxation_and_ground_state": ["The learned potential PET-MAD, first guess at the structure, which DFT may not use (12 atoms): 20 s on 4 vCPUs (Intel Xeon).", "r²SCAN+rVV10 single point, 2 runs (12 atoms): 41 s (16 k-points) and 2.1 min (24 k-points, spin-polarised) on 4 vCPUs (Intel Xeon).", "r²SCAN+rVV10 relaxation, 2 runs (12 atoms): 75 s (90 k-points, 2 steps) and 4.2 min (24 k-points, 12 steps) on 16 vCPUs (Intel Xeon).", "r²SCAN+rVV10 single point with band energies (12 atoms, 24 k-points, bands at 72 k-points): 14 s on 16 vCPUs (AMD EPYC).", "r²SCAN+rVV10 single point with band energies (12 atoms, 24 k-points, bands at 12 k-points): 57 s on 4 vCPUs (Intel Xeon).", "r²SCAN+rVV10+SOC single point with band energies (12 atoms, 16 k-points, bands at 13 k-points): 2.4 min on 16 vCPUs (Intel Xeon).", "Together these used 2.4 vCPU-hours."]}}